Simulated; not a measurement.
{"formula": "Ba3P3O10Cl", "space_group": "Pca2_1", "property": "the gap and the moments in HISS, a hybrid with two range separations", "method": {"name": "a middle-range hybrid, starting from the crystal as relaxed in r²SCAN", "program": "dft", "run_in": "HISS", "in_general": "HISS has exact exchange only at middle range (Lucero et al., 2012). Spin–orbit coupling and zero-point motion are left out. Allowing for those, in our tests it usually beat HSE06 in main-group semiconductors above 1.5 eV (tetrahedral ones mostly within 0.3), copper and silver halides, and wide-gap ionic crystals, though there it stays too narrow. Narrower gaps were too wide, and transition-metal oxides' by up to 3 eV. The DFT code gives the levels and the moments, and our own scripts find the band edges among them.", "caveats": ["The authors of HISS fitted its three parameters partly to the band gaps of a small set of solids, and this crystal may have been among them."]}, "notes": ["The DFT code calculated the crystal as relaxed in r²SCAN, with no atom moved, in HISS, which has exact exchange only at middle range, on PBE: at most 36%, where two electrons are 0.8 Å apart, and none where they meet or are far apart."], "structure": {"cell": {"a": 14.265, "b": 5.607, "c": 14.203}, "sites": [["Ba", "4a", 0.0582, 0.0126, 0], ["Ba", "4a", 0.1838, 0.5013, 0.4265], ["Ba", "4a", 0.2027, 0.9981, 0.7127], ["P", "4a", 0.0327, 0.4997, 0.6537], ["P", "4a", 0.0833, 0.5132, 0.8605], ["P", "4a", 0.1789, 0.4904, 0.1306], ["O", "4a", 0.0085, 0.5159, 0.9361], ["O", "4a", 0.0243, 0.5377, 0.7637], ["O", "4a", 0.0484, 0.2415, 0.6315], ["O", "4a", 0.0686, 0.4099, 0.1247], ["O", "4a", 0.0988, 0.6769, 0.6103], ["O", "4a", 0.1381, 0.2809, 0.8577], ["O", "4a", 0.1469, 0.731, 0.8652], ["O", "4a", 0.1864, 0.7347, 0.0854], ["O", "4a", 0.2096, 0.4855, 0.2322], ["O", "4a", 0.2219, 0.2904, 0.072], ["Cl", "4a", 0.1204, 0.9979, 0.3605]], "relaxed_in": "r²SCAN", "starting_structure": "a measured one from the Crystallography Open Database"}, "values": {"band_gap_by_HISS_in_eV": 7.93, "excess_of_the_least_direct_gap_over_the_band_gap_by_HISS_in_eV": 0}, "notes_on_the_results": {"notes": ["Band gap (HISS): 7.93 eV, direct, at Γ. r²SCAN's own gap is 6.02 eV, and direct."]}, "run_times": {"this_calculation": ["HISS single point with band energies (68 atoms, 4 k-points, bands at 6 k-points): 14 min on 32 vCPUs (Intel Xeon)."]}}